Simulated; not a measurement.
{"formula": "Cs3Bi7Se12", "space_group": "Cm", "property": "refractive index and optical absorption", "method": {"name": "r²SCAN+rVV10 by independent particles, moved to HSE06's gap, without excitons, local fields, phonons or spin–orbit coupling", "program": "dft", "known_error": "In our test on PbTe, whose gap spin–orbit coupling nearly closes, this method falsely made it a solar cell of 28% efficiency."}, "notes": ["If p, d or f levels of Bi form a band edge, spin–orbit coupling mixes them, which can brighten a weak or forbidden transition, though not one that parity forbids, and can shrink the spread between polarisations.", "The onsets share the error of HSE06's gap. In our tests on 56 compounds of Tl, Pb or Bi, HSE06 without spin–orbit coupling missed the measured gap by 0.5 eV on average, and was usually too wide.", "Coordinates of k are in the reciprocal axes of the conventional cell.", "The remaining notes are on the crystal's structure and ground state.", "The ground state's band edges weren't searched for again with spin–orbit coupling, so its gap with that may be too wide. The ground state's two gaps alone don't show whether spin–orbit coupling has inverted the bands.", "Without spin–orbit coupling, the gap in r²SCAN+rVV10 of a compound of Pb, Bi or Po can be far wider than the real one, as it is in PbTe and Bi₂Te₃.", "With spin–orbit coupling a gap in r²SCAN+rVV10 is usually too narrow, unless the bands are inverted, so it needn't be nearer the real one than the gap without."], "caution": "Some of these results are doubtful; see the notes after them.", "values": {"refractive_index_at_long_wavelengths": 3.35, "electronic_permittivity": 11.2, "refractive_index_at_589_nm": 4.41, "refractive_index_at_589_nm_by_polarisation": {"at 26° from c": 3.76, "along b": 4.55, "at 44° from a": 4.85}, "birefringence_at_long_wavelengths": 0.247, "birefringence_at_589_nm": 1.096, "abbe_number": null, "onset_of_direct_absorption_at_1_per_μm_eV": 1.58, "onset_above_band_gap_eV": 0.44, "onset_of_direct_absorption_at_10_per_μm_eV": 2.21, "direct_absorption_at_589_nm_per_μm": 6.5, "efficiency_of_an_ideal_solar_cell_0.5_μm_thick_by_direct_absorption_percent": 24.2}, "structure": {"cell": {"a": 27.339, "b": 4.199, "c": 13.262, "beta": 107.61}, "sites": [["Cs", "2a", 0, 0, 0], ["Cs", "2a", 0.2717, 0, 0.7462], ["Cs", "2a", 0.6141, 0, 0.3116], ["Bi", "2a", 0.1384, 0, 0.8854], ["Bi", "2a", 0.3207, 0, 0.4031], ["Bi", "2a", 0.3607, 0, 0.0935], ["Bi", "2a", 0.5544, 0, 0.6238], ["Bi", "2a", 0.7269, 0, 0.1418], ["Bi", "2a", 0.9163, 0, 0.6621], ["Bi", "2a", 0.9613, 0, 0.3578], ["Se", "2a", 0.0325, 0, 0.7569], ["Se", "2a", 0.0661, 0, 0.4746], ["Se", "2a", 0.2163, 0, 0.2927], ["Se", "2a", 0.2468, 0, 1.0058], ["Se", "2a", 0.4087, 0, 0.7932], ["Se", "2a", 0.44, 0, 0.4991], ["Se", "2a", 0.4715, 0, 0.2104], ["Se", "2a", 0.6194, 0, 0.0297], ["Se", "2a", 0.659, 0, 0.7477], ["Se", "2a", 0.8093, 0, 0.5466], ["Se", "2a", 0.8415, 0, 0.2596], ["Se", "2a", 0.8654, 0, 0.9599]], "relaxed_in": "r²SCAN+rVV10", "starting_structure": "a measured one from the Crystallography Open Database"}, "ground_state": {"method": "r²SCAN+rVV10", "program": "dft", "energy_above_hull_meV_per_atom": 3, "magnetic_order": "none"}, "notes_on_the_results": {"notes": ["Spin–orbit coupling takes much of HSE06's gap, so this spectrum, which lacks it, may be far from the real one.", "Every transition is moved up by 0.22 eV, which makes the least direct gap 1.14 eV, as in HSE06. That is also its band gap.", "The transition across r²SCAN+rVV10's least direct gap, at the zone-boundary point k = (1, 0, 0), is weak: its Kane energy 2|p|²/m is 0.33 eV, as a mean over polarisations. The first transition at that point whose mean Kane energy is 1 eV or more lies 0.51 eV higher.", "Direct absorption that is under 1 per μm, but can still matter in a thick piece, begins at the least direct gap of 1.14 eV.", "Some polarisation reaches 1 per μm at 1.30 eV, and at 1.75 eV all of them do, a spread of 0.45 eV. The first polarisation lies at 22° from c and the last at 34° from a, 85° apart.", "Up to 8 eV, the mean ε₂, smoothed by 0.1 eV, has a peak of 23 at 3.3 eV.", "Light of 589 nm lies above the direct gap, so the index there is the real part of a complex one, which we haven't tested and which can change fast with the wavelength. The mean index rises by 0.6239 from 656 to 486 nm, for an Abbe number of 5.5, which doesn't count, since the crystal absorbs at or near those wavelengths.", "Sunlight (AM1.5G) offers 43.1 mA/cm² above the band gap of 1.14 eV, of which a film 500 nm thick on a mirror, with no reflection at its front, absorbs 31.5. With only the radiative loss of a perfect absorber with that gap, a film's efficiency would be 24.2%.", "Spin–orbit coupling, which is left out, narrows the least direct gap by 0.61 eV, and may move the onsets by as much. The absorption at 589 nm could then be much stronger. A solar cell's efficiency could be far from this one.", "Spin–orbit coupling may invert these bands, which would make this spectrum's edge false."]}, "run_times": {"this_property": ["HSE06 single point with band energies (22 atoms, 20 k-points, bands at 3 k-points): 1.9 min on 32 vCPUs (AMD EPYC).", "r²SCAN+rVV10 single point with independent-particle optics (22 atoms, 60 k-points, 125 empty bands, k·p interpolation between the k-points): 31 min on 16 vCPUs (AMD EPYC).", "r²SCAN+rVV10 single point with independent-particle optics (22 atoms, 60 k-points, 1 k-point for the optics, 36 empty bands): 3.5 min on 4 vCPUs (AMD EPYC 9R45).", "Together these used 9.6 vCPU-hours."]}}